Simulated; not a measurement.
{"formula": "PdGe", "space_group": "Pnma", "property": "shifts of the vibrations at Γ with pressure", "method": {"name": "harmonic modes at Γ, from force constants by perturbation theory in r²SCAN, in cells with 2% less and more volume, with the shape and atoms relaxed", "program": "The DFT code, with our own scripts for the modes and their slopes", "known_error": "In our only test on a metal, Sb, the slope was nearly twice the measured one, while in 14 insulators without moments, half of 62 measured slopes, all under 10 cm⁻¹ per GPa, were met within 0.4."}, "notes": ["A Grüneisen parameter is −d ln ν/d ln V, and a slope is that times the frequency over the bulk modulus, both at zero pressure and 0 K.", "In our tests, two codes' Grüneisen parameters differed by up to 0.15 for lines above 170 cm⁻¹, and mostly by up to 0.4 for those from 90 to 150, and none under 90 was compared. For a line near 90 cm⁻¹ that pressure softens fast, they were −5.9 and −4.4.", "The k-points can move a metal's low modes far: in our tests a denser mesh raised one by half in one metal, and made a large imaginary one real in another."], "caution": "Some of these results are doubtful; see the notes after them.", "values": {"highest_mode_slope_cm-1_per_GPa": 2.6, "highest_mode_gruneisen_parameter": 1.52, "least_gruneisen_parameter_of_modes_from_50_cm-1": 1.2, "modes": [{"frequency_cm-1": 86, "symmetry": "B1g", "allowed_in": "Raman", "gruneisen_parameter": 1.6, "slope_cm-1_per_GPa": 1.0, "kinetic_energy_and_motion": "Pd 59%, Ge 41%"}, {"frequency_cm-1": 93, "symmetry": "Au", "allowed_in": "neither Raman nor infrared", "gruneisen_parameter": 2.8, "slope_cm-1_per_GPa": 1.9, "kinetic_energy_and_motion": "Pd 90%"}, {"frequency_cm-1": 110, "symmetry": "B3g", "allowed_in": "Raman", "gruneisen_parameter": 3.6, "slope_cm-1_per_GPa": 2.9, "kinetic_energy_and_motion": "Pd 75%, Ge 25%"}, {"frequency_cm-1": 112, "symmetry": "Ag", "allowed_in": "Raman", "gruneisen_parameter": 2.2, "slope_cm-1_per_GPa": 1.8, "kinetic_energy_and_motion": "Pd 94%"}, {"frequency_cm-1": 115, "symmetry": "B3u", "allowed_in": "infrared", "gruneisen_parameter": 1.9, "slope_cm-1_per_GPa": 1.6, "kinetic_energy_and_motion": "Pd 87%"}, {"frequency_cm-1": 122, "symmetry": "B1u", "allowed_in": "infrared", "gruneisen_parameter": 2.1, "slope_cm-1_per_GPa": 1.9, "kinetic_energy_and_motion": "Ge 75%, Pd 25%"}, {"frequency_cm-1": 122, "symmetry": "Ag", "allowed_in": "Raman", "gruneisen_parameter": 2.1, "slope_cm-1_per_GPa": 1.9, "kinetic_energy_and_motion": "Pd 57%, Ge 43%"}, {"frequency_cm-1": 135, "symmetry": "B2g", "allowed_in": "Raman", "gruneisen_parameter": 1.2, "slope_cm-1_per_GPa": 1.2, "kinetic_energy_and_motion": "Pd 51%, Ge 49%"}, {"frequency_cm-1": 156, "symmetry": "Ag", "allowed_in": "Raman", "gruneisen_parameter": 2.5, "slope_cm-1_per_GPa": 2.8, "kinetic_energy_and_motion": "Ge 89%"}, {"frequency_cm-1": 156, "symmetry": "Au", "allowed_in": "neither Raman nor infrared", "gruneisen_parameter": 1.8, "slope_cm-1_per_GPa": 2.0, "kinetic_energy_and_motion": "Ge 90%"}, {"frequency_cm-1": 159, "symmetry": "B2g", "allowed_in": "Raman", "gruneisen_parameter": 2.5, "slope_cm-1_per_GPa": 2.9, "kinetic_energy_and_motion": "Pd 93%"}, {"frequency_cm-1": 164, "symmetry": "B3u", "allowed_in": "infrared", "gruneisen_parameter": 2.5, "slope_cm-1_per_GPa": 3.0, "kinetic_energy_and_motion": "Ge 58%, Pd 42%; stretches Pd–Ge"}, {"frequency_cm-1": 169, "symmetry": "B3g", "allowed_in": "Raman", "gruneisen_parameter": 2.0, "slope_cm-1_per_GPa": 2.5, "kinetic_energy_and_motion": "Ge 75%, Pd 25%"}, {"frequency_cm-1": 171, "symmetry": "B1u", "allowed_in": "infrared", "gruneisen_parameter": 2.34, "slope_cm-1_per_GPa": 2.9, "kinetic_energy_and_motion": "Pd 80%, Ge 20%"}, {"frequency_cm-1": 179, "symmetry": "B2u", "allowed_in": "infrared", "gruneisen_parameter": 2.09, "slope_cm-1_per_GPa": 2.7, "kinetic_energy_and_motion": "Ge 59%, Pd 41%; stretches Pd–Ge"}, {"frequency_cm-1": 184, "symmetry": "B1g", "allowed_in": "Raman", "gruneisen_parameter": 2.64, "slope_cm-1_per_GPa": 3.6, "kinetic_energy_and_motion": "Ge 59%, Pd 41%; stretches Pd–Ge"}, {"frequency_cm-1": 189, "symmetry": "B2g", "allowed_in": "Raman", "gruneisen_parameter": 2.61, "slope_cm-1_per_GPa": 3.6, "kinetic_energy_and_motion": "Ge 61%, Pd 39%; stretches Pd–Ge"}, {"frequency_cm-1": 211, "symmetry": "Ag", "allowed_in": "Raman", "gruneisen_parameter": 2.13, "slope_cm-1_per_GPa": 3.3, "kinetic_energy_and_motion": "Ge 62%, Pd 38%; stretches Pd–Ge"}, {"frequency_cm-1": 225, "symmetry": "B1u", "allowed_in": "infrared", "gruneisen_parameter": 1.74, "slope_cm-1_per_GPa": 2.9, "kinetic_energy_and_motion": "Ge 65%, Pd 35%; stretches Pd–Ge"}, {"frequency_cm-1": 225, "symmetry": "B3u", "allowed_in": "infrared", "gruneisen_parameter": 1.61, "slope_cm-1_per_GPa": 2.7, "kinetic_energy_and_motion": "Ge 88%; stretches Pd–Ge"}, {"frequency_cm-1": 237, "symmetry": "B2g", "allowed_in": "Raman", "gruneisen_parameter": 1.52, "slope_cm-1_per_GPa": 2.6, "kinetic_energy_and_motion": "Ge 84%, Pd 16%; stretches Pd–Ge"}], "bulk_modulus_GPa": 137, "percent_change_of_axes_for_1_percent_of_volume": {"a": 0.29, "b": 0.42, "c": 0.29}}, "structure": {"cell": {"a": 5.764, "b": 3.572, "c": 6.27}, "sites": [["Pd", "4c", 0.0032, 0.25, 0.191], ["Ge", "4c", 0.1853, 0.25, 0.5786]], "relaxed_in": "r²SCAN", "starting_structure": "a measured one from the Crystallography Open Database"}, "ground_state": {"method": "r²SCAN", "program": "dft", "energy_above_hull_meV_per_atom": 0, "magnetic_order": "none"}, "notes_on_the_results": {"notes": ["If it's really a metal, free electrons largely hide the infrared lines.", "A separate calculation of its harmonic spectrum, by frozen waves, found no imaginary mode at its own wavevectors."]}, "run_times": {"this_property": ["r²SCAN relaxation in a fixed cell, 8 runs (8 atoms, 672 k-points): from 10 s to 14 s (both of those: 3 steps) on 16 vCPUs (AMD EPYC), summing to 94 s.", "r²SCAN DFPT Γ-point phonons with their ground state, 3 runs (8 atoms, 672 k-points): 8.7 to 9.1 min each on 16 vCPUs (AMD EPYC), summing to 27 min.", "Together these used 7.5 vCPU-hours."]}}